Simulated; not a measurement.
{"formula": "Rb3MnCl7", "space_group": "P4/mbm", "property": "band gap", "method": {"name": "HSE06, without phonons or spin–orbit coupling", "program": "dft", "known_error": "In our tests on 44 magnetic insulators of 3d metals, HSE06 missed the measured gap, mostly an edge of absorption, by 0.7 eV on average, and was usually too wide."}, "notes": ["The least direct gap is taken within one spin.", "The remaining notes are on the crystal's structure and ground state.", "r²SCAN+U+rVV10 can choose the wrong magnetic order, or give one to a crystal that really has none."], "caution": "The crystal's structure or ground state is in some doubt; see the notes after the results.", "structure": {"cell": {"a": 9.539, "c": 6.813}, "sites": [["Rb", "2a", 0, 0, 0], ["Rb", "4h", 0.1768, 0.6768, 0.5], ["Mn", "2d", 0, 0.5, 0], ["Cl", "2b", 0, 0, 0.5], ["Cl", "4g", 0.1689, 0.6689, 0], ["Cl", "8k", 0.3814, 0.8814, 0.2393]], "relaxed_in": "r²SCAN+U+rVV10 (U = 1.7 eV on Mn)", "starting_structure": "a calculated one from the Alexandria database"}, "values": {"band_gap_eV": 1.85, "gap_type": "indirect", "valence_top_at": "Γ", "conduction_bottom_at": "A", "least_direct_gap_eV": 1.88, "least_direct_gap_at": "A", "sizes_of_the_largest_moments_within_atomic_spheres_μB": {"Mn": 3.15}}, "ground_state": {"method": "r²SCAN+U+rVV10", "program": "dft", "energy_above_hull_meV_per_atom": 44, "band_gap_eV": 0.97, "magnetic_order": "ferromagnetic", "kind_of_order_is_decided_in_this_method": false}, "notes_on_the_results": {"notes": ["Both edges belong to the majority spin.", "The remaining notes are on the crystal's structure and ground state.", "The magnetic order is undecided, since the lowest states are too close to rank with confidence.", "The gap depends on the order: in r²SCAN+U+rVV10 and on the same k-points, another state, with opposed spins and no net moment, has a gap that is 0.17 eV wider."]}, "run_times": {"this_property": ["HSE06 single point with band energies (22 atoms, 3×3×3 k-mesh, bands at 5 k-points, spin-polarised): 47 s on 16 vCPUs (AMD EPYC)."]}}